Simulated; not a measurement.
{"formula": "SrSbAs", "space_group": "Cmm2", "property": "band gap", "method": {"name": "HSE06, without phonons or spin–orbit coupling, but for the values that name the coupling", "program": "dft", "known_error": "In our tests HSE06 closed several narrow gaps, of up to 0.3 eV, and an optical one of 0.75 eV. A zero can also be false where the real crystal has a lower symmetry."}, "caution": "The crystal's structure or ground state is in some doubt; see the notes after the results.", "values": {"band_gap_eV": 0.0, "band_gap_with_spin_orbit_eV": 0.0}, "structure": {"cell": {"a": 4.29, "b": 18.147, "c": 4.433}, "sites": [["Sr", "4e", 0, 0.1504, 0], ["Sb", "2a", 0, 0, 0.4959], ["Sb", "2b", 0, 0.5, 0.0546], ["As", "4e", 0, 0.2871, 0.4996]], "relaxed_in": "r²SCAN+rVV10", "starting_structure": "a calculated one from the Alexandria database"}, "ground_state": {"method": "r²SCAN+rVV10", "program": "dft", "energy_above_hull_meV_per_atom": 6, "band_gap_eV": 0.0, "band_gap_with_spin_orbit_eV": 0.0, "magnetic_order": "none"}, "notes_on_the_results": {"notes": ["When HSE06 is made self-consistent with spin–orbit coupling, there is still no gap.", "The remaining notes are on the crystal's structure and ground state.", "The crystal lies 6 meV per atom above another structure of this formula, one from Alexandria in space group P2_1/m."]}, "run_times": {"this_property": ["HSE06 single point with band energies (6 atoms, 100 k-points, bands at 8 k-points): 38 s on 16 vCPUs (Intel Xeon).", "r²SCAN+SOC single point with band energies (6 atoms, 160 k-points, with a search for the band edges over many further k-points): 44 s on 16 vCPUs (Intel Xeon).", "HSE06+SOC single point with band energies (6 atoms, 100 k-points, bands at 1 k-point): 3.0 min on 16 vCPUs (Intel Xeon).", "r²SCAN single point, 2 runs (6 atoms): 7 s (60 k-points) and 22 s (540 k-points) on 4 vCPUs (Intel Xeon).", "r²SCAN single point with band energies (6 atoms, 270 k-points, bands at 238 k-points): 11 s on 16 vCPUs (Intel Xeon).", "Together these used 75 vCPU-minutes."]}}